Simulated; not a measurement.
{"pair": "Li–Rh", "atomic_numbers": [3, 45], "series": ["Short-range repulsion between Li and another atom", "Short-range repulsion between Rh and another atom"], "about": "The energy of two neutral atoms as they're pushed together, over that of the separate atoms in the same method. It sets how an ion scatters and slows in plasma etching, sputtering and implantation. Each value is that of the lowest electronic state found with the nuclei at rest. A real collision can be too fast to stay in that state, and can eject electrons, and in a solid the neighbours change the last few eV.", "method": "All-electron calculations in PySCF, spin-unrestricted, with scalar relativity (spin-free X2C), Gaussian nuclei, density fitting and no spin–orbit coupling. The basis is Dyall's uncontracted all-electron triple-zeta one, to which we added even-tempered diffuse functions, and d and f functions in its gaps. It has no counterpoise correction. Of the functionals, r²SCAN is the main one, and only ωB97M-V has a term for dispersion.", "search": "At each distance r²SCAN searched the spins and the numbers of filled σ, π, δ and φ orbitals, in the like double-zeta basis, with real orbitals and the symmetry C2v. It moved one electron at a time, tried the neighbouring distances' configurations and orbitals, and tried opposite spins on the two atoms. The other methods ranked up to twelve of its configurations within 2 eV of its lowest, in that basis. Its own lowest few and each of theirs were then run in the triple-zeta basis, where each method gives its lowest. They all start from r²SCAN's orbitals, so they can miss a state that it puts higher or lacks, as where Hartree–Fock would part the two spins further, or slide into another of the same symmetry. No solution's stability was tested, so one may be a saddle point, and too high. For each free atom, up to eight within 2 eV were run in every method. A d-block atom was also run from every high-spin filling of its s and d orbitals, and of their hybrids. Under about 100 eV, Hartree–Fock then made a like search of its own for the pair, and gives the lower of its two results. MP2 and CCSD(T) weren't run on that search's states.", "correlated_methods": "CCSD(T) is unrestricted MP2 in the triple-zeta basis, plus the difference between CCSD(T) and MP2 in the double-zeta one, without its highest empty orbitals. For the pair it's the lowest over the configurations that are lowest in r²SCAN, ωB97M-V or MP2. A run with an amplitude over 0.6 has broken down, and isn't counted, for the pair or for an atom. CCSD(T) also needs the same Hartree–Fock determinant in both bases. So under 100 eV it isn't given where a jump in the difference between their MP2 correlation energies suggests otherwise, as at about 0.2% of points. MP2 and CCSD(T) correlate the outer 30 of the 48 electrons, and are given only at distances where a gap still lies between those and the rest. In MP2 tests of four heavy pairs that freeze shallow shells, that raised the repulsion by up to 4% at 20 to 110 eV, and by up to 16% at a few eV.", "formulas": "ZBL, Kr–C and Molière aren't calculations of this pair. They're the general screened Coulomb formulas that simulators of sputtering and implantation use, with the last two on Firsov's screening length, as in SDTrimSP's manual (Mutzke et al., report IPP 2019-02).", "numerical_checks": "A sample of 89 pairs was searched again, about twice as widely. Atoms with open d shells are the hardest to search, and there is one such atom in 39 of those pairs, and two in 14. Of the sample's 1845 distances, the second search was over 0.05 eV lower at 5 (at worst by 0.08 eV, for Mg–La at 2.2 Å, or 4% of its energy of 2.11 eV), and the first at 4 (at worst by 0.12 eV, for Br–Zr at 2 Å, or 7.1% of its energy of -1.67 eV). At 24 test geometries of 12 pairs, a much finer grid, exact integrals on the same density, and dropping fewer nearly dependent functions each moved r²SCAN's repulsion by at most 0.004 eV, and at most 0.7%.", "lab_check": "This sort of pair hasn't been checked against measurements, which we have only for pairs of noble gases. Pairs of noble gases missed our check against 26 curves of 14 pairs, which were fitted to the scattering of fast beams between 1954 and 1974, and mostly come from one review (Leonas, Sov. Phys. Usp. 15, 266 (1973)). At the middles of those curves, from 0.4 to 78 eV, r²SCAN's closest approach is off by a mean 5.4% (the mark was 5%, the signed mean is +3.7% and the worst 13%), CCSD(T)'s by 5.4% and the ZBL formula's by 9.7%. In its changes between pairs, of a mean 0.61 Å, r²SCAN is off by 21% (the mark was a third), with the right sign in 219 of the 222 over 0.1 Å.", "free_atoms_in_r²SCAN": {"Li": {"spin": 1, "highest_filled_level_eV": -3.26}, "Rh": {"spin": 3, "highest_filled_level_eV": -4.94, "spin_in_other_methods": {"LDA": 1, "MP2": 1}}}, "energies_eV": [{"distance_Å": 0.1, "r²SCAN": 9136.7, "LDA": 9132.7, "PBE0": 9135.5, "ωB97M-V": 9136.3, "Hartree–Fock": 9139.5, "MP2": 9135.8, "CCSD(T)": 9136.4, "ZBL": 9439.8, "Kr–C": 9339.6, "Molière": 8924.8}, {"distance_Å": 0.125, "r²SCAN": 6292.1, "LDA": 6288.6, "PBE0": 6291.1, "ωB97M-V": 6291.7, "Hartree–Fock": 6294.7, "MP2": 6290.9, "CCSD(T)": 6291.4, "ZBL": 6549.8, "Kr–C": 6451.9, "Molière": 6176.5}, {"distance_Å": 0.15, "r²SCAN": 4553.9, "LDA": 4550.7, "PBE0": 4553.1, "ωB97M-V": 4553.5, "Hartree–Fock": 4556.6, "MP2": 4552.5, "CCSD(T)": 4553.0, "ZBL": 4770.6, "Kr–C": 4689.1, "Molière": 4496.2}, {"distance_Å": 0.2, "r²SCAN": 2672.2, "LDA": 2668.5, "PBE0": 2671.5, "ωB97M-V": 2671.9, "Hartree–Fock": 2675.7, "MP2": 2670.8, "CCSD(T)": 2671.5, "ZBL": 2779.6, "Kr–C": 2736.5, "Molière": 2640.0}, {"distance_Å": 0.25, "r²SCAN": 1733.6, "LDA": 1729.3, "PBE0": 1733.1, "ωB97M-V": 1733.6, "Hartree–Fock": 1738.4, "MP2": 1732.8, "CCSD(T)": 1733.6, "ZBL": 1756.8, "Kr–C": 1741.0, "Molière": 1702.3}, {"distance_Å": 0.3, "r²SCAN": 1173.3, "LDA": 1169.2, "PBE0": 1173.0, "ωB97M-V": 1173.2, "Hartree–Fock": 1178.1, "MP2": 1172.6, "CCSD(T)": 1173.3, "ZBL": 1172.3, "Kr–C": 1171.3, "Molière": 1170.2}, {"distance_Å": 0.35, "r²SCAN": 807.8, "LDA": 804.4, "PBE0": 807.6, "ωB97M-V": 807.6, "Hartree–Fock": 811.8, "MP2": 806.8, "CCSD(T)": 807.4, "ZBL": 814.1, "Kr–C": 819.5, "Molière": 842.0}, {"distance_Å": 0.4, "r²SCAN": 566.1, "LDA": 563.1, "PBE0": 565.9, "ωB97M-V": 565.8, "Hartree–Fock": 569.5, "MP2": 564.9, "CCSD(T)": 565.5, "ZBL": 583.2, "Kr–C": 590.5, "Molière": 626.5}, {"distance_Å": 0.45, "r²SCAN": 404.7, "LDA": 402.0, "PBE0": 404.6, "ωB97M-V": 404.4, "Hartree–Fock": 407.8, "MP2": 403.5, "CCSD(T)": 404.0, "ZBL": 428.4, "Kr–C": 435.5, "Molière": 477.9}, {"distance_Å": 0.5, "r²SCAN": 295.4, "LDA": 292.7, "PBE0": 295.2, "ωB97M-V": 295.1, "Hartree–Fock": 298.3, "MP2": 294.2, "CCSD(T)": 294.7, "ZBL": 321.3, "Kr–C": 327.4, "Molière": 371.5}, {"distance_Å": 0.6, "r²SCAN": 166.3, "LDA": 163.6, "PBE0": 166.2, "ωB97M-V": 166.1, "Hartree–Fock": 169.3, "MP2": 165.4, "CCSD(T)": 165.8, "ZBL": 189.9, "Kr–C": 193.7, "Molière": 233.7}, {"distance_Å": 0.7, "r²SCAN": 98.43, "LDA": 95.81, "PBE0": 98.33, "ωB97M-V": 98.27, "Hartree–Fock": 101.7, "MP2": 97.69, "CCSD(T)": 98.19, "ZBL": 118.2, "Kr–C": 120.3, "Molière": 152.5}, {"distance_Å": 0.8, "r²SCAN": 59.27, "LDA": 56.71, "PBE0": 59.15, "ωB97M-V": 59.07, "Hartree–Fock": 62.57, "MP2": 58.57, "CCSD(T)": 59.1, "ZBL": 76.38, "Kr–C": 77.54, "Molière": 102.0}, {"distance_Å": 0.9, "r²SCAN": 35.58, "LDA": 33.14, "PBE0": 35.46, "ωB97M-V": 35.32, "Hartree–Fock": 38.85, "MP2": 34.81, "CCSD(T)": 35.39, "ZBL": 50.84, "Kr–C": 51.5, "Molière": 69.42}, {"distance_Å": 1.0, "r²SCAN": 21.18, "LDA": 18.89, "PBE0": 21.1, "ωB97M-V": 20.88, "Hartree–Fock": 24.48, "MP2": 20.31, "CCSD(T)": 20.98, "ZBL": 34.65, "Kr–C": 35.01, "Molière": 47.88}, {"distance_Å": 1.1, "r²SCAN": 12.55, "LDA": 10.39, "PBE0": 12.5, "ωB97M-V": 12.22, "Hartree–Fock": 15.93, "MP2": 11.54, "CCSD(T)": 12.33, "ZBL": 24.08, "Kr–C": 24.25, "Molière": 33.37}, {"distance_Å": 1.2, "r²SCAN": 7.452, "LDA": 5.403, "PBE0": 7.421, "ωB97M-V": 7.088, "Hartree–Fock": 10.71, "MP2": 6.271, "CCSD(T)": 7.202, "ZBL": 17.01, "Kr–C": 17.05, "Molière": 23.45}, {"distance_Å": 1.3, "r²SCAN": 4.465, "LDA": 2.513, "PBE0": 4.446, "ωB97M-V": 4.064, "Hartree–Fock": 7.42, "MP2": 3.106, "CCSD(T)": 4.175, "ZBL": 12.19, "Kr–C": 12.13, "Molière": 16.6}, {"distance_Å": 1.4, "r²SCAN": 2.728, "LDA": 0.855, "PBE0": 2.708, "ωB97M-V": 2.284, "Hartree–Fock": 5.261, "MP2": 1.237, "CCSD(T)": 2.387, "ZBL": 8.854, "Kr–C": 8.718, "Molière": 11.82}, {"distance_Å": 1.5, "r²SCAN": 1.377, "LDA": -0.09, "PBE0": 1.459, "ωB97M-V": 1.223, "Hartree–Fock": 3.825, "MP2": 0.24, "CCSD(T)": 1.34, "ZBL": 6.507, "Kr–C": 6.314, "Molière": 8.461}, {"distance_Å": 1.6, "r²SCAN": 0.447, "LDA": -0.798, "PBE0": 0.504, "ωB97M-V": 0.261, "Hartree–Fock": 2.795, "MP2": -0.254, "CCSD(T)": 0.426, "ZBL": 4.836, "Kr–C": 4.602, "Molière": 6.083}, {"distance_Å": 1.8, "r²SCAN": -0.746, "LDA": -1.794, "PBE0": -0.641, "ωB97M-V": -0.854, "Hartree–Fock": 1.381, "MP2": -1.013, "CCSD(T)": -0.76, "ZBL": 2.753, "Kr–C": 2.483, "Molière": 3.18}, {"distance_Å": 2.0, "r²SCAN": -1.414, "LDA": -2.317, "PBE0": -1.223, "ωB97M-V": -1.385, "Hartree–Fock": 0.517, "MP2": -1.671, "CCSD(T)": -1.494, "ZBL": 1.625, "Kr–C": 1.361, "Molière": 1.683}], "closest_approach": {"about": "The turning point of a head-on collision with that energy in the centre-of-mass frame, by interpolating each method's energies.", "values": [{"energy_eV": 1, "distance_Å": {"r²SCAN": 1.536, "LDA": 1.389, "PBE0": 1.544, "ωB97M-V": 1.522, "Hartree–Fock": 1.873, "MP2": 1.419, "CCSD(T)": 1.535, "ZBL": 2.196, "Kr–C": 2.104, "Molière": 2.166}, "formulas'_errors_in_%_of_r²SCAN's_distance": {"ZBL": 42.9, "Kr–C": 37.0, "Molière": 41.0}, "of_the_methods_but_Hartree–Fock": {"spread_in_%_of_r²SCAN's_distance": 10.1, "against_ZBL": "all stop the atoms closer together"}}, {"energy_eV": 3, "distance_Å": {"r²SCAN": 1.382, "LDA": 1.279, "PBE0": 1.38, "ωB97M-V": 1.353, "Hartree–Fock": 1.578, "MP2": 1.304, "CCSD(T)": 1.359, "ZBL": 1.769, "Kr–C": 1.738, "Molière": 1.818}, "formulas'_errors_in_%_of_r²SCAN's_distance": {"ZBL": 28.0, "Kr–C": 25.7, "Molière": 31.5}, "of_the_methods_but_Hartree–Fock": {"spread_in_%_of_r²SCAN's_distance": 7.5, "against_ZBL": "all stop the atoms closer together"}}, {"energy_eV": 10, "distance_Å": {"r²SCAN": 1.143, "LDA": 1.106, "PBE0": 1.143, "ωB97M-V": 1.137, "Hartree–Fock": 1.218, "MP2": 1.124, "CCSD(T)": 1.139, "ZBL": 1.361, "Kr–C": 1.358, "Molière": 1.45}, "formulas'_errors_in_%_of_r²SCAN's_distance": {"ZBL": 19.1, "Kr–C": 18.8, "Molière": 26.8}, "of_the_methods_but_Hartree–Fock": {"spread_in_%_of_r²SCAN's_distance": 3.3, "against_ZBL": "all stop the atoms closer together"}}, {"energy_eV": 30, "distance_Å": {"r²SCAN": 0.933, "LDA": 0.918, "PBE0": 0.932, "ωB97M-V": 0.931, "Hartree–Fock": 0.955, "MP2": 0.928, "CCSD(T)": 0.932, "ZBL": 1.039, "Kr–C": 1.042, "Molière": 1.13}, "formulas'_errors_in_%_of_r²SCAN's_distance": {"ZBL": 11.4, "Kr–C": 11.6, "Molière": 21.1}, "of_the_methods_but_Hartree–Fock": {"spread_in_%_of_r²SCAN's_distance": 1.6, "against_ZBL": "all stop the atoms closer together"}}, {"energy_eV": 100, "distance_Å": {"r²SCAN": 0.697, "LDA": 0.692, "PBE0": 0.697, "ωB97M-V": 0.697, "Hartree–Fock": 0.703, "MP2": 0.695, "CCSD(T)": 0.696, "ZBL": 0.737, "Kr–C": 0.741, "Molière": 0.805}, "formulas'_errors_in_%_of_r²SCAN's_distance": {"ZBL": 5.8, "Kr–C": 6.3, "Molière": 15.5}, "of_the_methods_but_Hartree–Fock": {"spread_in_%_of_r²SCAN's_distance": 0.7, "against_ZBL": "all stop the atoms closer together"}}, {"energy_eV": 300, "distance_Å": {"r²SCAN": 0.4975, "LDA": 0.496, "PBE0": 0.4974, "ωB97M-V": 0.4973, "Hartree–Fock": 0.4991, "MP2": 0.4968, "CCSD(T)": 0.4971, "ZBL": 0.512, "Kr–C": 0.516, "Molière": 0.545}, "formulas'_errors_in_%_of_r²SCAN's_distance": {"ZBL": 3.0, "Kr–C": 3.7, "Molière": 9.5}, "of_the_methods_but_Hartree–Fock": {"spread_in_%_of_r²SCAN's_distance": 0.3, "against_ZBL": "all stop the atoms closer together"}}, {"energy_eV": 1000, "distance_Å": {"r²SCAN": 0.3211, "LDA": 0.3206, "PBE0": 0.3211, "ωB97M-V": 0.3211, "Hartree–Fock": 0.3217, "MP2": 0.321, "CCSD(T)": 0.3211, "ZBL": 0.3212, "Kr–C": 0.3216, "Molière": 0.3231}, "formulas'_errors_in_%_of_r²SCAN's_distance": {"ZBL": 0.0, "Kr–C": 0.1, "Molière": 0.6}, "of_the_methods_but_Hartree–Fock": {"spread_in_%_of_r²SCAN's_distance": 0.2, "against_ZBL": "all stop the atoms closer together"}}, {"energy_eV": 3000, "distance_Å": {"r²SCAN": 0.1881, "LDA": 0.188, "PBE0": 0.1881, "ωB97M-V": 0.1881, "Hartree–Fock": 0.1882, "MP2": 0.1881, "CCSD(T)": 0.1881, "ZBL": 0.1924, "Kr–C": 0.1907, "Molière": 0.187}, "formulas'_errors_in_%_of_r²SCAN's_distance": {"ZBL": 2.3, "Kr–C": 1.4, "Molière": -0.6}, "of_the_methods_but_Hartree–Fock": {"spread_in_%_of_r²SCAN's_distance": 0.1, "against_ZBL": "all stop the atoms closer together"}}]}, "momentum_transfer_cross_section": {"about": "The classical scattering integral of 1 − cos θ over the impact area, at that energy in the centre-of-mass frame, by our own quadrature. A calculated curve counts only where it's positive, so the pair's attraction is left out. The nuclear stopping is the energy that the moving atom loses to one at rest, integrated over the impact area, and so is that area times half its loss in a head-on collision. It's for the elements' mean masses, and leaves out electronic stopping.", "values": [{"energy_eV": 100, "area_Å²": {"r²SCAN": 1.86, "LDA": 1.83, "PBE0": 1.86, "ωB97M-V": 1.86, "MP2": 1.86, "CCSD(T)": 1.86, "ZBL": 2.14, "Kr–C": 2.16, "Molière": 2.57}, "formulas'_errors_in_%_of_r²SCAN's_area": {"ZBL": 14.8, "Kr–C": 16.0, "Molière": 37.6}, "nuclear_stopping": {"Li on Rh": {"energy_in_the_laboratory_eV": 107, "eV_Å²": {"r²SCAN": 23.6, "ZBL": 27.0}}, "Rh on Li": {"energy_in_the_laboratory_eV": 1583, "eV_Å²": {"r²SCAN": 349.0, "ZBL": 401.0}}}}, {"energy_eV": 300, "area_Å²": {"r²SCAN": 1.0, "LDA": 0.994, "PBE0": 1.0, "ωB97M-V": 1.0, "MP2": 1.0, "CCSD(T)": 1.0, "ZBL": 1.08, "Kr–C": 1.1, "Molière": 1.26}, "formulas'_errors_in_%_of_r²SCAN's_area": {"ZBL": 8.0, "Kr–C": 9.5, "Molière": 26.3}, "nuclear_stopping": {"Li on Rh": {"energy_in_the_laboratory_eV": 320, "eV_Å²": {"r²SCAN": 37.9, "ZBL": 41.0}}, "Rh on Li": {"energy_in_the_laboratory_eV": 4748, "eV_Å²": {"r²SCAN": 563.0, "ZBL": 608.0}}}}, {"energy_eV": 1000, "area_Å²": {"r²SCAN": 0.445, "LDA": 0.443, "PBE0": 0.445, "ωB97M-V": 0.445, "MP2": 0.444, "CCSD(T)": 0.444, "ZBL": 0.454, "Kr–C": 0.458, "Molière": 0.485}, "formulas'_errors_in_%_of_r²SCAN's_area": {"ZBL": 2.0, "Kr–C": 3.0, "Molière": 9.2}, "nuclear_stopping": {"Li on Rh": {"energy_in_the_laboratory_eV": 1067, "eV_Å²": {"r²SCAN": 56.2, "ZBL": 57.3}}, "Rh on Li": {"energy_in_the_laboratory_eV": 15828, "eV_Å²": {"r²SCAN": 833.0, "ZBL": 850.0}}}}, {"energy_eV": 3000, "area_Å²": {"r²SCAN": 0.175, "LDA": 0.175, "PBE0": 0.175, "ωB97M-V": 0.175, "MP2": 0.175, "CCSD(T)": 0.175, "ZBL": 0.178, "Kr–C": 0.177, "Molière": 0.175}, "formulas'_errors_in_%_of_r²SCAN's_area": {"ZBL": 1.6, "Kr–C": 0.9, "Molière": -0.3}, "nuclear_stopping": {"Li on Rh": {"energy_in_the_laboratory_eV": 3202, "eV_Å²": {"r²SCAN": 66.5, "ZBL": 67.6}}, "Rh on Li": {"energy_in_the_laboratory_eV": 47484, "eV_Å²": {"r²SCAN": 986.0, "ZBL": 1000.0}}}}]}, "electronic_states": {"about": "In r²SCAN. The screening is the energy as a share of the bare nuclei's repulsion. The spin is the excess of electrons with one spin over those with the other, or 2S. Where S² is well over S(S + 1), the determinant mixes several spin states, and its spin needn't be the true ground state's. Other methods' spins are given where their lowest configuration's differs. A dipole is positive if the second atom's end is. The next configuration's energy is over the lowest's, and is given only where one that was run lies within 1 eV. It has to differ in its numbers of σ, π, δ or φ electrons, or of doubly filled orbitals.", "values": [{"distance_Å": 0.1, "screening": 0.47, "electrons": "20 σ, 20 π, 8 δ", "spin": 0, "S²": 0.0, "highest_filled_level_eV": -5.38, "dipole_D": 1.29, "starts_tried": 4}, {"distance_Å": 0.125, "screening": 0.405, "electrons": "20 σ, 20 π, 8 δ", "spin": 0, "S²": 0.0, "highest_filled_level_eV": -5.41, "dipole_D": 1.38, "starts_tried": 5}, {"distance_Å": 0.15, "screening": 0.351, "electrons": "20 σ, 20 π, 8 δ", "spin": 0, "S²": 0.0, "highest_filled_level_eV": -5.44, "dipole_D": 1.42, "starts_tried": 5}, {"distance_Å": 0.2, "screening": 0.275, "electrons": "20 σ, 20 π, 8 δ", "spin": 0, "S²": 0.0, "highest_filled_level_eV": -5.49, "dipole_D": 1.43, "starts_tried": 5}, {"distance_Å": 0.25, "screening": 0.223, "electrons": "20 σ, 20 π, 8 δ", "spin": 0, "S²": 0.0, "highest_filled_level_eV": -5.49, "dipole_D": 1.52, "starts_tried": 5}, {"distance_Å": 0.3, "screening": 0.181, "electrons": "20 σ, 20 π, 8 δ", "spin": 0, "S²": 0.0, "highest_filled_level_eV": -5.48, "dipole_D": 1.69, "starts_tried": 6}, {"distance_Å": 0.35, "screening": 0.145, "electrons": "20 σ, 20 π, 8 δ", "spin": 0, "S²": 0.0, "highest_filled_level_eV": -5.52, "dipole_D": 1.88, "starts_tried": 6}, {"distance_Å": 0.4, "screening": 0.116, "electrons": "20 σ, 20 π, 8 δ", "spin": 0, "S²": 0.0, "highest_filled_level_eV": -5.63, "dipole_D": 2.11, "starts_tried": 5}, {"distance_Å": 0.45, "screening": 0.0937, "electrons": "20 σ, 20 π, 8 δ", "spin": 0, "S²": 0.0, "highest_filled_level_eV": -5.78, "dipole_D": 2.33, "starts_tried": 5}, {"distance_Å": 0.5, "screening": 0.076, "electrons": "20 σ, 20 π, 8 δ", "spin": 0, "S²": 0.0, "highest_filled_level_eV": -5.92, "dipole_D": 2.53, "starts_tried": 5}, {"distance_Å": 0.6, "screening": 0.0513, "electrons": "20 σ, 20 π, 8 δ", "spin": 0, "S²": 0.0, "highest_filled_level_eV": -6.13, "dipole_D": 2.78, "starts_tried": 5}, {"distance_Å": 0.7, "screening": 0.0354, "electrons": "20 σ, 20 π, 8 δ", "spin": 0, "S²": 0.0, "highest_filled_level_eV": -5.95, "dipole_D": 2.8, "starts_tried": 5}, {"distance_Å": 0.8, "screening": 0.0244, "electrons": "20 σ, 20 π, 8 δ", "spin": 0, "S²": 0.0, "highest_filled_level_eV": -5.61, "dipole_D": 2.61, "starts_tried": 8}, {"distance_Å": 0.9, "screening": 0.0165, "electrons": "20 σ, 20 π, 8 δ", "spin": 0, "S²": 0.0, "highest_filled_level_eV": -5.21, "dipole_D": 2.25, "starts_tried": 10}, {"distance_Å": 1.0, "screening": 0.0109, "electrons": "20 σ, 20 π, 8 δ", "spin": 0, "S²": 0.0, "highest_filled_level_eV": -4.78, "dipole_D": 1.76, "starts_tried": 10}, {"distance_Å": 1.1, "screening": 0.0071, "electrons": "20 σ, 20 π, 8 δ", "spin": 0, "S²": 0.0, "highest_filled_level_eV": -4.36, "dipole_D": 1.2, "starts_tried": 14}, {"distance_Å": 1.2, "screening": 0.0046, "electrons": "20 σ, 20 π, 8 δ", "spin": 0, "S²": 0.0, "highest_filled_level_eV": -4.0, "dipole_D": 0.63, "next_configuration_eV": 0.99, "starts_tried": 14}, {"distance_Å": 1.3, "screening": 0.00299, "electrons": "20 σ, 20 π, 8 δ", "spin": 0, "S²": 0.0, "highest_filled_level_eV": -3.67, "dipole_D": 0.07, "spin_in_other_methods": {"Hartree–Fock": 2}, "next_configuration_eV": 0.49, "starts_tried": 17}, {"distance_Å": 1.4, "screening": 0.00196, "electrons": "20 σ, 20 π, 8 δ", "spin": 0, "S²": 0.0, "highest_filled_level_eV": -3.37, "dipole_D": -0.47, "spin_in_other_methods": {"Hartree–Fock": 2}, "next_configuration_eV": 0.05, "starts_tried": 17}, {"distance_Å": 1.5, "screening": 0.00106, "electrons": "21 σ, 20 π, 7 δ", "spin": 2, "S²": 2.0, "highest_filled_level_eV": -4.26, "dipole_D": -2.5, "spin_in_other_methods": {"LDA": 0, "MP2": 0, "CCSD(T)": 0}, "next_configuration_eV": 0.35, "starts_tried": 17}, {"distance_Å": 1.6, "screening": 0.000368, "electrons": "21 σ, 20 π, 7 δ", "spin": 2, "S²": 2.0, "highest_filled_level_eV": -4.01, "dipole_D": -2.58, "spin_in_other_methods": {"MP2": 0}, "next_configuration_eV": 0.47, "starts_tried": 17}, {"distance_Å": 1.8, "screening": -0.000691, "electrons": "21 σ, 20 π, 7 δ", "spin": 2, "S²": 2.02, "highest_filled_level_eV": -3.78, "dipole_D": -3.25, "next_configuration_eV": 0.62, "starts_tried": 16}, {"distance_Å": 2.0, "screening": -0.00145, "electrons": "21 σ, 20 π, 7 δ", "spin": 2, "S²": 2.01, "highest_filled_level_eV": -3.97, "dipole_D": -3.76, "next_configuration_eV": 0.44, "starts_tried": 17}]}, "convergence_with_the_basis": [{"distance_Å": 0.2, "r²SCAN_eV": {"double_zeta": 2678.8, "triple_zeta": 2672.2, "quadruple_zeta": 2670.8}, "triple_over_quadruple_in_%": 0.1}, {"distance_Å": 0.5, "r²SCAN_eV": {"double_zeta": 296.6, "triple_zeta": 295.4, "quadruple_zeta": 295.2}, "triple_over_quadruple_in_%": 0.1}, {"distance_Å": 0.9, "r²SCAN_eV": {"double_zeta": 36.16, "triple_zeta": 35.58, "quadruple_zeta": 35.52}, "triple_over_quadruple_in_%": 0.2}, {"distance_Å": 1.4, "r²SCAN_eV": {"double_zeta": 2.855, "triple_zeta": 2.728, "quadruple_zeta": 2.726}, "triple_over_quadruple_in_%": 0.1}], "against_VASP": {"about": "How close VASP's PAW files can come. These are other runs than those above: r²SCAN without spin and with Fermi smearing of 0.3 eV, for the pair and its atoms, so that both codes treat spin and occupations alike. The values are free energies. VASP had its PBE-made files, a cubic box of 11 Å and the stated cutoff. Its error is against PySCF with all electrons, and includes those of its frozen cores, its overlapping spheres, its cutoff and its box, and that of PySCF's basis. The box's reached 3.5% in tests with Cs, at 3 eV. VASP's error is given as a percentage only where the all-electron repulsion is over 3 eV. A null is a run that didn't converge or finish, as VASP's may not where its spheres overlap far.", "values": [{"distance_Å": 0.6, "all_electrons_eV": 166.1, "VASP_eV": {"Li and Rh at 400 eV": 39.87, "Li_sv and Rh_pv at 500 eV": 93.92, "Li_AE_GW and Rh_sv_GW at 900 eV": 216.6}, "error_in_%": {"Li and Rh at 400 eV": -76.0, "Li_sv and Rh_pv at 500 eV": -43.4, "Li_AE_GW and Rh_sv_GW at 900 eV": 30.4}}, {"distance_Å": 0.7, "all_electrons_eV": 98.2, "VASP_eV": {"Li and Rh at 400 eV": 21.38, "Li_sv and Rh_pv at 500 eV": 0.007, "Li_AE_GW and Rh_sv_GW at 900 eV": 118.8}, "error_in_%": {"Li and Rh at 400 eV": -78.2, "Li_sv and Rh_pv at 500 eV": -100.0, "Li_AE_GW and Rh_sv_GW at 900 eV": 21.0}}, {"distance_Å": 0.8, "all_electrons_eV": 59.04, "VASP_eV": {"Li and Rh at 400 eV": 11.12, "Li_sv and Rh_pv at 500 eV": -44.63, "Li_AE_GW and Rh_sv_GW at 900 eV": 65.16}, "error_in_%": {"Li and Rh at 400 eV": -81.2, "Li_sv and Rh_pv at 500 eV": -175.6, "Li_AE_GW and Rh_sv_GW at 900 eV": 10.4}}, {"distance_Å": 0.9, "all_electrons_eV": 35.35, "VASP_eV": {"Li and Rh at 400 eV": 5.9, "Li_sv and Rh_pv at 500 eV": -45.34, "Li_AE_GW and Rh_sv_GW at 900 eV": 37.12}, "error_in_%": {"Li and Rh at 400 eV": -83.3, "Li_sv and Rh_pv at 500 eV": -228.3, "Li_AE_GW and Rh_sv_GW at 900 eV": 5.0}}, {"distance_Å": 1.0, "all_electrons_eV": 20.94, "VASP_eV": {"Li and Rh at 400 eV": 3.555, "Li_sv and Rh_pv at 500 eV": -24.18, "Li_AE_GW and Rh_sv_GW at 900 eV": 21.7}, "error_in_%": {"Li and Rh at 400 eV": -83.0, "Li_sv and Rh_pv at 500 eV": -215.5, "Li_AE_GW and Rh_sv_GW at 900 eV": 3.6}}, {"distance_Å": 1.1, "all_electrons_eV": 12.29, "VASP_eV": {"Li and Rh at 400 eV": 2.551, "Li_sv and Rh_pv at 500 eV": -4.961, "Li_AE_GW and Rh_sv_GW at 900 eV": 12.66}, "error_in_%": {"Li and Rh at 400 eV": -79.2, "Li_sv and Rh_pv at 500 eV": -140.4, "Li_AE_GW and Rh_sv_GW at 900 eV": 3.1}}, {"distance_Å": 1.2, "all_electrons_eV": 7.131, "VASP_eV": {"Li and Rh at 400 eV": 1.981, "Li_sv and Rh_pv at 500 eV": 4.423, "Li_AE_GW and Rh_sv_GW at 900 eV": 7.347}, "error_in_%": {"Li and Rh at 400 eV": -72.2, "Li_sv and Rh_pv at 500 eV": -38.0, "Li_AE_GW and Rh_sv_GW at 900 eV": 3.0}}, {"distance_Å": 1.3, "all_electrons_eV": 4.049, "VASP_eV": {"Li and Rh at 400 eV": 1.477, "Li_sv and Rh_pv at 500 eV": 4.263, "Li_AE_GW and Rh_sv_GW at 900 eV": 4.2}, "error_in_%": {"Li and Rh at 400 eV": -63.5, "Li_sv and Rh_pv at 500 eV": 5.3, "Li_AE_GW and Rh_sv_GW at 900 eV": 3.7}}, {"distance_Å": 1.4, "all_electrons_eV": 2.159, "VASP_eV": {"Li and Rh at 400 eV": 0.953, "Li_sv and Rh_pv at 500 eV": 2.667, "Li_AE_GW and Rh_sv_GW at 900 eV": 2.272}}, {"distance_Å": 1.5, "all_electrons_eV": 0.942, "VASP_eV": {"Li and Rh at 400 eV": 0.416, "Li_sv and Rh_pv at 500 eV": 1.328, "Li_AE_GW and Rh_sv_GW at 900 eV": 1.02}}, {"distance_Å": 1.6, "all_electrons_eV": 0.102, "VASP_eV": {"Li and Rh at 400 eV": -0.112, "Li_sv and Rh_pv at 500 eV": 0.305, "Li_AE_GW and Rh_sv_GW at 900 eV": 0.152}}, {"distance_Å": 1.8, "all_electrons_eV": -0.979, "VASP_eV": {"Li and Rh at 400 eV": -1.011, "Li_sv and Rh_pv at 500 eV": -0.939, "Li_AE_GW and Rh_sv_GW at 900 eV": -0.958}}]}, "run_times": ["a free atom's levels in PySCF, in r²SCAN and then Hartree–Fock, to choose its frozen core, 2 runs (1 atoms): 3 to 23 s each on 16 vCPUs (AMD EPYC).", "all-electron runs of a free atom in PySCF: a search of its configurations in r²SCAN, and then LDA, PBE0, ωB97M-V, Hartree–Fock, MP2 and CCSD(T), 2 runs (1 atoms): 7 to 180 s each on 16 vCPUs (AMD EPYC).", "all-electron runs of the pair at each distance in PySCF: a search of its configurations in r²SCAN, and then LDA, PBE0, ωB97M-V, Hartree–Fock, MP2 and CCSD(T) (2 atoms): 1,674 s on 32 vCPUs (Intel Xeon).", "a search of the pair's configurations, in all-electron Hartree–Fock in PySCF (2 atoms): 509 s on 16 vCPUs (AMD EPYC).", "all-electron runs of a free atom in PySCF, from each high-spin filling of its s and d orbitals: r²SCAN, LDA, PBE0, ωB97M-V, Hartree–Fock, MP2 and CCSD(T) (1 atoms): 327 s on 16 vCPUs (Intel Xeon).", "all-electron r²SCAN single points without spin in PySCF, of the pair and its atoms (2 atoms): 102 s on 16 vCPUs (Intel Xeon)."]}